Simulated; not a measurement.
{"step": "CH3CCH* → CH3CC* + H*", "face": "δ-Ni₂Si(100)", "about": "Part of a network of reactions for the thermal atomic layer deposition of Ni2Si on itself. The slab was cut from the crystal at rev-vdW-DF2's lattice (a = 5.016, b = 3.715, c = 7.040 Å), and is 6.9 Å thick, with its lowest 44% of atoms held and Ni outermost. In rev-vdW-DF2 it had the lowest surface energy, by only 1 to 3%, of 57 endings of 9 low-index faces that aren't polar, each in its smallest cell, at chemical potentials midway between those of the film's equilibria with its two neighbouring solids. In rev-vdW-DF2's tests of this slab with Cl, CO and an adatom, a finer k-mesh than the energies' moved an energy of adsorption by up to 0.007 eV (0.5%), a wider cell (where the site was the same) by 0.009 eV (0.7%), and more held layers by 0.07 eV (5.0%), where the percentages are of those energies' mean size. The film is taken to be this form of the crystal, though it may grow in another, or be amorphous.", "method": "Plane-wave PAW DFT in our DFT code. rev-vdW-DF2 made the structures and vibrations, from starts that learned potentials proposed, and r²SCAN+rVV10, optB88-vdW and RPBE are single points on those structures. optB88-vdW is close kin to rev-vdW-DF2, so their agreement shows little, and RPBE has no dispersion, so it binds large fragments too weakly. A star marks what is adsorbed. Each fragment is alone in its cell on a clean face, where a film that grows is crowded and rough. Energies are electronic, with no zero-point energy unless they say so. The slab is Ni48Si24, with its lowest 32 atoms held, in a cell of 1.05 nm² by 25 Å, with a dipole correction. Its k-mesh is 2×2 shifted for structures and 3×3 for energies, which are extrapolated from a Gaussian smearing of 0.2 eV. Each energy had a search for lower electronic states. rev-vdW-DF2's also tested for a magnet, and the other methods have spin only where it found one. Wavenumbers are with the slab held still, so by the reduced mass the stretch of a bond to one of its atoms is too low, by up to about half where that atom is much the lighter. Reactants and products are each at their lowest found, and apart, from runs that aren't among those timed here. Free molecules and solids were relaxed in rev-vdW-DF2 too, in cells and meshes of their own, and each method has one cutoff for them and the slab. Atoms count as bonded within 1.22 times the sum of their covalent radii plus 0.1 Å, and hollows of different stacking aren't told apart.", "search": "The learned potential PET-MAD began 18 scans and 40 guesses with the bonds half made, and refined the lowest, which it also tried at 24 other places. Another learned potential climbed from 32 copies of the lowest tops. DFT tried 4 of the lowest paths, and a lower one may exist. Moves between sites and conformers are taken to be faster than the step. One calculator jumped between all these structures, which is the likely cause of any warning on its trajectory's energy.", "known_errors": ["Against 15 barriers of small molecules on Ru, Rh, Ir and NiAl, derived from measurements (three are those of functionals that match molecular beams, one of them RPBE), the mean absolute error was 0.41 eV (46% of the mean size) in rev-vdW-DF2, 0.50 (55%) in r²SCAN+rVV10, 0.35 (39%) in optB88-vdW and 0.16 (18%) in RPBE. On average rev-vdW-DF2 put the 7 from the gas 0.56 eV (77%) too low, the 5 splittings on the surface 0.29 eV (31%) too low and the 3 recombinations 0.28 eV (22%) too high. In rev-vdW-DF2, 29 differences between them of over 0.2 eV (0.87 on average) were 58% off, and 86% had the right sign. So rev-vdW-DF2 missed our pass mark (0.2 eV and 25%, with differences under 50% off and 85% right in sign). RPBE met it. Trends between faces are barely tested. No measured case had a halogen, a precursor or a large ligand, or was on Mo or a silicide.", "A random 162 steps were searched again on PET-MAD alone, about three times as hard and from another seed. In rev-vdW-DF2 its top was over 0.1 eV lower (about 14% of a typical barrier) in 24, and that much higher in 11. Only 10 of the lower ones were converged saddles that lead to the products, and those were at most 0.5 eV lower.", "As a test of the program alone, VASP made r²SCAN+rVV10 single points on the same structures for 1099 steps of smaller fragments without spin. Its barriers differed from our DFT code's by a mean 0.004 eV (0.6% of their mean size), and by at most 0.03."], "outcome": "The top is a saddle that was converged on DFT's forces, with a negative curvature along its mode. DFT relaxations from its two sides gave the structures before and after it. Those could stop at 0.05 eV/Å, so either may be a shelf and no true minimum.", "top_above_the_reactants_eV": {"rev-vdW-DF2": 0.98, "r²SCAN+rVV10": 1.04, "optB88-vdW": 1.07, "RPBE": 1.02, "range": "0.09 eV, 9% of their mean size (0.09 eV without RPBE)"}, "top_above_the_free_molecule_eV": {"rev-vdW-DF2": -1.0, "r²SCAN+rVV10": -1.2, "optB88-vdW": -0.81, "RPBE": -0.1, "range": "1.10 eV, 141% of their mean size (0.39 eV without RPBE)", "signs": "agree"}, "reaction_energy_eV": {"rev-vdW-DF2": 0.43, "r²SCAN+rVV10": 0.47, "optB88-vdW": 0.46, "RPBE": 0.29, "range": "0.18 eV, 44% of their mean size (0.04 eV without RPBE)", "signs": "agree"}, "rates": {"about": "By transition-state theory, at kT/h over the highest in free energy of the top and the two sides, with no tunnelling, diffusion or count of equivalent paths. Where two fragments meet, a constant is per site, and is to be multiplied by both coverages. The adsorbate's atoms vibrate harmonically on a rigid slab, with imaginary modes and those under 50 cm⁻¹ raised to that, which understates the entropy of what is loosely bound.", "°C": [200, 300, 400], "forward": {"rev-vdW-DF2_zero_point_change_to_the_top_eV": -0.16, "rev-vdW-DF2_prefactor_over_the_top_at_300_°C_per_s": "9.6e+12", "log10_rate_constant_per_s": {"rev-vdW-DF2": [4.1, 5.7, 6.9], "r²SCAN+rVV10": [3.5, 5.2, 6.4], "optB88-vdW": [3.2, 5.0, 6.2], "RPBE": [3.7, 5.4, 6.6], "range": [0.9, 0.7, 0.7], "range_without_RPBE": [0.9, 0.7, 0.7]}}, "backward": {"rev-vdW-DF2_zero_point_change_to_the_top_eV": -0.01, "rev-vdW-DF2_prefactor_over_the_top_at_300_°C_per_s": "1.5e+12", "log10_rate_constant_per_s": {"rev-vdW-DF2": [6.5, 7.5, 8.2], "r²SCAN+rVV10": [6.2, 7.2, 8.0], "optB88-vdW": [5.8, 6.9, 7.7], "RPBE": [4.5, 5.9, 6.8], "range": [2.0, 1.6, 1.4], "range_without_RPBE": [0.7, 0.6, 0.5]}}, "from_the_gas": {"about": "Of an ideal gas that is trapped at every collision, and then either leaves or takes this step, on 15 sites a nm².", "collisions_per_site_and_s_at_10_Pa": [13000.0, 12000.0, 11000.0], "log10_chance_per_collision": {"rev-vdW-DF2": [0.0, 0.0, 0.0], "r²SCAN+rVV10": [0.0, 0.0, 0.0], "optB88-vdW": [0.0, 0.0, 0.0], "RPBE": [-2.2, -2.5, -2.6], "range": [2.2, 2.5, 2.6], "range_without_RPBE": [0.0, 0.0, 0.0]}}}, "in_rev-vdW-DF2": {"apart": {"CH3CCH*": "C to 2 Ni and 1 Si (×2)", "CH3CC*": "C to 2 Ni; C to 1 Ni", "H*": "H to 2 Ni"}, "along_the_path": {"before": {"eV_against_the_top_on_the_structures_mesh": -0.85, "parting_C1–H2_Å": 1.11, "bonded": "C to 2 Ni; C to 1 Ni and 1 Si"}, "top": {"eV_against_the_top_on_the_structures_mesh": 0.0, "parting_C1–H2_Å": 1.88, "bonded": "C to 3 Ni; H to 1 Ni; C to 1 Ni and 1 Si"}, "after": {"eV_against_the_top_on_the_structures_mesh": -0.08, "parting_C1–H2_Å": 2.7, "bonded": "C to 3 Ni; H to 1 Ni; C to 1 Ni and 1 Si"}}, "at_the_top": {"bonds_to_the_slab_Å": {"C1–Ni(s)": [1.84, 2.03, 2.05], "H2–Ni(s)": [1.5], "C3–Si(s)": [1.97], "C3–Ni(s)": [2.06]}, "own_bonds_Å": {"C1–C3": 1.37, "C3–C4": 1.5, "C4–H5": 1.1, "C4–H6": 1.1, "C4–H7": 1.1}, "bader_charge_e": -1.02, "bader_charges_e": {"C1": -0.43, "H2": -0.09, "C3": -0.62, "C4": 0.05, "H5": 0.02, "H6": 0.03, "H7": 0.02}, "work_function_eV": {"clean": 4.95, "with_it": 4.74}, "d_band_centre_of_the_bonded_atoms_when_clean_eV": -1.52, "largest_move_of_a_slab_atom_Å": 0.42, "wavenumbers_cm-1": "546i 105 132 154 274 319 332 380 411 561 938 985 1032 1344 1418 1423 1451 1816 2930 2991 3017", "structure_Å": "C1 0.00 0.00 0.58; H2 -0.47 1.50 1.62; C3 0.29 -1.22 1.13; C4 0.29 -1.70 2.55; H5 0.98 -2.55 2.67; H6 -0.72 -2.04 2.83; H7 0.59 -0.90 3.24; Ni(s) -0.14 -0.09 -1.46; Ni(s) 1.87 -0.52 0.00; Ni(s) -0.69 1.65 0.14; Si(s) 0.27 -2.29 -0.52"}}, "notes": ["No barrier was sought between the gas and its adsorbed state."], "run_times": ["a search for a fragment's poses with the learned potential PET-MAD (79 atoms): 349 s on 16 vCPUs (Intel Xeon).", "a search for a step's saddles with the learned potential PET-MAD (79 atoms): 513 s on 16 vCPUs (AMD EPYC).", "rev-vdW-DF2 search for a saddle and its ends in our DFT code, with the learned potential PET-MAD choosing the steps, 2 runs (79 atoms): 1,505 to 1,803 s each on 16 vCPUs (Intel Xeon).", "rev-vdW-DF2 relaxation of a slab in our DFT code (72 atoms): 23 s on 16 vCPUs (AMD EPYC).", "rev-vdW-DF2 single point on a slab in our DFT code, with a search for lower electronic states, 3 runs (72 to 79 atoms): 17 to 367 s each on 16 vCPUs (AMD EPYC, Intel Xeon).", "r²SCAN+rVV10 single point on a slab in our DFT code, with a search for lower electronic states, 2 runs (72 to 79 atoms): 100 to 649 s each on 16 vCPUs (AMD EPYC, Intel Xeon).", "optB88-vdW single point on a slab in our DFT code, with a search for lower electronic states, 2 runs (72 to 79 atoms): 37 to 85 s each on 16 vCPUs (AMD EPYC).", "RPBE single point on a slab in our DFT code, with a search for lower electronic states, 2 runs (72 to 79 atoms): 30 to 36 s each on 16 vCPUs (AMD EPYC).", "searches for saddles and their ends with a learned potential, and not DFT (79 atoms): 8 s on one shared H100.", "rev-vdW-DF2 force constants of an adsorbate by finite differences in our DFT code, 2 runs (79 atoms): 393 to 886 s each on 16 vCPUs (AMD EPYC, Intel Xeon)."]}